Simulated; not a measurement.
{"formula": "ZrSiO4", "space_group": "I4_1/amd", "property": "a U for most anions' p and metals' d shells, and the gap", "method": {"name": "ACBN0, starting from the crystal as relaxed in r²SCAN", "program": "Octopus 16.4; Quantum ESPRESSO 7.5", "run_in": "PBEsol+U by ACBN0", "as_run": ["Octopus calculated a U, less its J, for each shell below, from its own orbitals and occupations by ACBN0, self-consistently in PBEsol, without spin or spin–orbit coupling and with no atom moved."], "by_quantity": ["band gap: PBEsol with ACBN0's U's"], "in_general": "ACBN0 gives most anions' p shells and most metals' filled or filling d shells a U, from their Hartree–Fock energy, self-consistently in PBEsol without spin–orbit coupling. Its orbitals aren't orthogonalised, which can change gaps by 1 eV. A magnet starts from its ground state's order, and its orbitals' states aren't searched. On 67 crystals, four magnetic, our tests missed measured gaps by 0.5 eV on average, and by up to 2.4. Octopus calculates the U's and the bands, and Quantum ESPRESSO checks the gap with the same U's. Our own scripts read the gaps from them."}, "notes": ["Octopus calculated a U, less its J, for each shell below, from its own orbitals and occupations by ACBN0, self-consistently in PBEsol, without spin or spin–orbit coupling and with no atom moved.", "Hubbard U: Zr 4d 0.27 and O 2p 8.64 eV. No other shell gets one. A state counts towards a U by its share on that shell, so the U is smaller, often by half, where the shell's band mixes with another.", "The band edges were sought on the k-mesh, and at the ground state's own edges and nearest valleys."], "values": {"band_gap_by_ACBN0_in_eV": 6.91, "mean_U_of_the_most_electronegative_anion's_p_shell_by_ACBN0_in_eV": 8.6}, "structure": {"origin_choice": 2, "cell": {"a": 6.624, "c": 5.988}, "sites": [["Zr", "4a", 0, 0.75, 0.125], ["Si", "4b", 0, 0.25, 0.375], ["O", "16h", 0, 0.066, 0.1959]], "relaxed_in": "r²SCAN", "starting_structure": "a measured one from the Crystallography Open Database"}, "notes_on_the_results": {"notes": ["Band gap: those U's give 6.91 eV (Quantum ESPRESSO, which checks it, gives 6.93 eV). It is indirect, and the least direct one is 7.10 eV. In plain PBEsol, on the same structure, the gap is 4.63 eV."]}, "run_times": {"this_calculation": ["Octopus, PBEsol ACBN0 self-consistent DFT+U ground state with a second run without U (12 atoms, 4×4×4 k-mesh, 34×34×34 real-space grid): 19 min on 16 vCPUs (Intel Xeon)."]}}